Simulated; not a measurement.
{"material": "amorphous Sn₇₆Mg₁₈Ga₆ oxide", "family": "amorphous oxide semiconductors", "design": {"base": "Sn", "second": "Mg", "second_percent": 18, "third": "Ga", "third_percent": 6, "fourth": null, "fourth_percent": 0}, "nominal_atomic_percent": {"Ga": 2.15, "Mg": 6.45, "O": 64.16, "Sn": 27.24}, "method": "One cell of this glass, which learned potentials quenched from the melt and DFT then relaxed. One cell's values scatter about the glass's. Springs kept the hot anions from pairing. So fast a quench leaves more disorder than a real glass has, and the composition may really crystallise or unmix. VASP then calculated the cells in r²SCAN+rVV10 at one k-point, without spin. A cell counts as relaxed if no force is over 0.15 eV/Å. A learned potential proposes how the ions follow a strain or a field, and directions in which it slides are pinned. That can leave one cell's modulus a fifth too high. The moduli are Voigt's averages, an upper bound. Neighbours are counted within 1.32 times the cation's usual distance to its three nearest anions, and their means are over the cations. The mean bond length averages each kind of bond's median. The formation energy is from the elements' crystals and molecules, whose runs had their own cutoff and k-meshes, with no correction. The electrons' responses are plain r²SCAN's. ε∞ is from our DFT code, by perturbation theory on a 3×3×3 mesh, with the cells as VASP had relaxed them. The ions' part of κ is VASP's, with Born charges from a finite field at one k-point. The spectrum is VASP's, of independent electrons on a 3×3×3 mesh, with the empty bands raised by HSE06's shift. Tauc's line is fitted where α is 30,000 to 200,000 per cm, and no gap is given where it ends well below the cells' lowest transitions. The index is at 633 nm, from our DFT code's ε∞, with that spectrum's dispersion.", "check_against_measurements": {"summary": "Against measurements on dense films and bulk glasses of oxides and oxynitrides, this method's mean error, and its root-mean-square error in a change, were: density 1% low and 5% (45 cases); Young's modulus 18% low and 21% (29 cases); index 1% high and 3% (34 cases); dielectric constant κ 3% low and 37% (76 cases); Tauc gap 13% low and 23% (31 cases, and 1 with no value). Over amorphous materials of all sorts, they were 1% high and 2% for 50 bond lengths, and 1% high and 13% for 53 coordination numbers. No formation energy or thermal conductivity was compared. Those cases had ε∞ from VASP's finite field at one k-point, so the index and κ with our DFT code's ε∞ haven't been compared with measurements.", "properties": {"density": {"bar": "met", "least_change_taken_as_resolved": "12%"}, "Young's modulus": {"bar": "missed, with an error in a change of 21% (23% among films), against a bar of 11% and 64% for predicting no change", "least_change_taken_as_resolved": "26%"}, "refractive index": {"bar": "missed, with an error in a change of 4.1% among films, against a bar of 3.5% and 19% for predicting no change", "least_change_taken_as_resolved": "7%"}, "dielectric constant κ": {"bar": "missed, with an error in a change of 37% (45% among films), against a bar of 15% and 90% for predicting no change", "least_change_taken_as_resolved": "57%"}, "mean bond length": {"bar": "missed, with an error in a change of 2.7% among films, against a bar of 2% and 22% for predicting no change", "least_change_taken_as_resolved": "4%"}, "mean coordination number": {"bar": "missed, with an error in a change of 13% (15% among films), against a bar of 10% and 69% for predicting no change", "least_change_taken_as_resolved": "17%"}}}, "atoms_in_the_cell": {"Ga": 2, "Mg": 6, "O": 63, "Sn": 27}, "density_g_per_cm3": 5.945, "youngs_modulus_gpa": 125.063, "mean_coordination": 5.571, "mean_bond_length_angstrom": 2.05, "formation_energy_ev_per_atom": -1.897, "static_dielectric_constant": 13.145, "refractive_index": 2.045, "bulk_modulus_gpa": 108.539, "shear_modulus_gpa": 47.809, "electronic_dielectric_constant": 3.995, "hse06_gap_between_levels_at_gamma_ev": 2.509, "failures": [], "structure_from_the_learned_potential": {"cubic_cell_side_angstrom": 10.8, "positions_angstrom": {"Ga": [[8.199, 4.894, 7.455], [7.145, 2.186, 8.91]], "Mg": [[7.015, 9.412, 7.398], [10.457, 0.727, 5.869], [5.443, 3.116, 4.263], [10.535, 3.396, 9.097], [3.358, 5.324, 4.784], [5.035, 0.175, 9.029]], "O": [[7.293, 2.095, 0.064], [9.208, 6.947, 0.842], [6.881, 10.12, 5.577], [9.434, 4.782, 2.533], [7.066, 10.265, 1.999], [6.752, 7.632, 10.673], [2.931, 0.688, 5.075], [2.705, 0.824, 1.92], [7.056, 6.958, 2.778], [7.896, 5.625, 9.053], [1.948, 8.688, 4.883], [9.012, 2.112, 9.044], [3.176, 7.245, 8.463], [5.119, 5.351, 8.338], [9.587, 0.748, 0.84], [3.287, 3.241, 4.133], [0.445, 2.234, 4.835], [5.888, 7.876, 7.906], [10.158, 10.43, 8.479], [4.413, 9.145, 9.876], [3.175, 2.987, 7.461], [4.57, 9.698, 3.967], [5.267, 2.269, 8.945], [1.573, 9.371, 7.74], [0.81, 7.294, 2.609], [1.514, 6.562, 0.17], [7.501, 6.026, 6.048], [4.39, 6.365, 0.574], [10.599, 7.456, 9.175], [5.304, 2.031, 5.948], [0.921, 1.951, 9.956], [4.977, 4.646, 5.729], [8.529, 8.278, 7.825], [5.031, 0.536, 0.38], [8.936, 8.992, 3.236], [10.229, 9.547, 5.703], [7.173, 3.384, 7.439], [3.149, 0.754, 9.347], [0.87, 6.94, 6.906], [1.744, 4.964, 2.257], [1.391, 10.151, 10.736], [0.624, 2.491, 2.191], [6.843, 4.833, 0.58], [6.661, 4.551, 3.618], [6.152, 1.219, 3.663], [9.309, 4.214, 4.996], [1.772, 4.585, 5.675], [8.201, 2.492, 2.392], [1.004, 1.437, 7.158], [8.711, 9.202, 10.619], [7.085, 0.183, 8.725], [0.718, 10.253, 3.038], [3.083, 8.838, 1.869], [4.432, 10.02, 7.074], [10.07, 4.355, 0.002], [1.494, 4.411, 8.94], [9.072, 1.093, 4.518], [4.08, 6.01, 3.096], [10.004, 4.641, 7.556], [4.979, 3.177, 2.193], [9.885, 6.772, 4.746], [3.998, 7.097, 5.731], [3.223, 3.53, 0.342]], "Sn": [[1.258, 0.275, 8.796], [10.795, 5.778, 1.358], [7.753, 10.62, 3.859], [2.755, 6.807, 1.784], [5.601, 6.37, 6.645], [8.824, 0.244, 9.892], [5.13, 3.465, 7.359], [1.464, 6.359, 8.945], [2.739, 2.825, 9.443], [8.393, 3.702, 0.82], [8.575, 7.329, 9.675], [2.167, 2.484, 5.746], [3.405, 10.204, 0.394], [5.023, 7.212, 9.637], [2.695, 10.088, 3.558], [8.187, 5.727, 4.052], [5.672, 5.372, 2.026], [10.785, 8.534, 4.007], [0.646, 0.666, 1.319], [0.018, 5.34, 5.903], [3.06, 8.522, 6.727], [9.812, 2.784, 3.584], [4.998, 0.193, 5.376], [7.835, 8.405, 1.528], [6.148, 1.508, 1.656], [2.728, 3.119, 2.197], [10.452, 8.602, 7.462]]}}, "structure_relaxed_by_dft": {"cubic_cell_side_angstrom": 10.791, "positions_angstrom": {"Ga": [[8.197, 4.884, 7.445], [7.129, 2.189, 8.9]], "Mg": [[7.023, 9.406, 7.388], [10.452, 0.727, 5.851], [5.444, 3.12, 4.259], [10.537, 3.402, 9.095], [3.351, 5.328, 4.776], [5.022, 0.169, 9.014]], "O": [[7.274, 2.087, 0.064], [9.201, 6.941, 0.856], [6.873, 10.102, 5.571], [9.441, 4.784, 2.545], [7.049, 10.252, 1.992], [6.738, 7.631, 10.657], [2.928, 0.687, 5.054], [2.707, 0.827, 1.922], [7.046, 6.956, 2.776], [7.926, 5.591, 9.069], [1.943, 8.684, 4.877], [9.007, 2.125, 9.056], [3.174, 7.232, 8.451], [5.129, 5.35, 8.329], [9.576, 0.76, 0.848], [3.289, 3.235, 4.128], [0.443, 2.246, 4.829], [5.88, 7.876, 7.886], [10.137, 10.424, 8.482], [4.388, 9.131, 9.857], [3.168, 2.994, 7.446], [4.57, 9.675, 3.966], [5.24, 2.271, 8.942], [1.567, 9.358, 7.747], [0.813, 7.29, 2.614], [1.517, 6.561, 0.169], [7.495, 6.024, 6.037], [4.383, 6.356, 0.567], [10.588, 7.445, 9.176], [5.292, 2.036, 5.945], [0.926, 1.953, 9.948], [4.97, 4.644, 5.714], [8.519, 8.256, 7.823], [5.029, 0.521, 0.388], [8.927, 8.986, 3.23], [10.218, 9.538, 5.704], [7.161, 3.375, 7.422], [3.143, 0.747, 9.337], [0.867, 6.934, 6.898], [1.752, 4.957, 2.254], [1.38, 10.141, 10.73], [0.616, 2.492, 2.189], [6.856, 4.843, 0.585], [6.666, 4.546, 3.612], [6.137, 1.215, 3.669], [9.291, 4.208, 5.002], [1.769, 4.582, 5.656], [8.188, 2.498, 2.39], [1.011, 1.42, 7.143], [8.708, 9.2, 10.622], [7.071, 0.183, 8.711], [0.711, 10.246, 3.037], [3.083, 8.828, 1.866], [4.418, 10.012, 7.066], [10.083, 4.353, 0.01], [1.507, 4.409, 8.942], [9.072, 1.085, 4.493], [4.079, 6.016, 3.096], [10.011, 4.623, 7.546], [4.981, 3.183, 2.193], [9.878, 6.771, 4.74], [3.983, 7.088, 5.721], [3.229, 3.508, 0.346]], "Sn": [[1.249, 0.275, 8.789], [0.002, 5.78, 1.365], [7.744, 10.602, 3.854], [2.756, 6.804, 1.781], [5.593, 6.369, 6.627], [8.805, 0.251, 9.894], [5.121, 3.47, 7.35], [1.462, 6.356, 8.938], [2.75, 2.816, 9.428], [8.395, 3.694, 0.8], [8.571, 7.316, 9.678], [2.169, 2.481, 5.736], [3.395, 10.196, 0.39], [5.013, 7.206, 9.62], [2.696, 10.075, 3.551], [8.184, 5.729, 4.045], [5.663, 5.36, 2.021], [10.774, 8.53, 4.005], [0.644, 0.663, 1.326], [0.018, 5.338, 5.893], [3.047, 8.516, 6.72], [9.799, 2.793, 3.578], [4.992, 0.197, 5.37], [7.824, 8.395, 1.525], [6.139, 1.508, 1.659], [2.715, 3.11, 2.198], [10.44, 8.596, 7.465]]}}, "run_times": ["r²SCAN response to a field in our DFT code, 4 runs (98 to 100 atoms): 26 to 30 s each on one H100."]}